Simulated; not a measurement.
{"formula": "CsRbPtSe2", "space_group": "Imm2", "property": "band gap", "method": {"name": "HSE06, without phonons or spin–orbit coupling, but for the values that name the coupling", "program": "dft", "known_error": "In our tests on nine compounds of Pd, Pt or Ir without moments, none an oxide, fluoride or chloride, HSE06 missed the measured gap by 0.3 eV on average, either way."}, "notes": ["HSE06's band edges were sought on its k-mesh, at points where the ground state's bands lie at or near their edges, and where its own levels pointed to a narrower gap. So a place that symmetry doesn't fix is usually taken from those bands, and is only rough.", "The change that spin–orbit coupling makes to the gap is from HSE06 made self-consistent with it.", "Coordinates of k are in the reciprocal axes of the conventional cell."], "values": {"band_gap_eV": 2.02, "gap_type": "indirect", "valence_top_at": "Γ", "conduction_bottom_at": "near k = (0.27, 0.48, 0)", "least_direct_gap_eV": 2.63, "least_direct_gap_at": "zone-boundary point k = (0.5, 0.5, 0.5)", "band_gap_with_spin_orbit_eV": 2.02, "least_direct_gap_with_spin_orbit_eV": 2.6}, "structure": {"cell": {"a": 3.804, "b": 7.688, "c": 10.349}, "sites": [["Cs", "2a", 0, 0, 0], ["Rb", "2a", 0, 0, 0.3925], ["Pt", "2b", 0, 0.5, 0.1935], ["Se", "4d", 0, 0.21, 0.6934]], "relaxed_in": "r²SCAN+rVV10", "starting_structure": "a calculated one from the Open Quantum Materials Database"}, "ground_state": {"method": "r²SCAN+rVV10", "program": "dft", "energy_above_hull_meV_per_atom": 8, "band_gap_eV": 1.25, "band_gap_with_spin_orbit_eV": 1.23, "magnetic_order": "none"}, "run_times": {"this_property": ["HSE06 single point with band energies, 2 runs (5 atoms): 8 s (45 k-points, bands at 2 k-points) and 15 s (135 k-points, bands at 8 k-points) on 16 vCPUs (AMD EPYC).", "HSE06+SOC single point with band energies (5 atoms, 45 k-points, bands at 2 k-points): 82 s on 16 vCPUs (Intel Xeon).", "Together these used 28 vCPU-minutes."]}}